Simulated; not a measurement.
{"series": "F between two crystals of Co(0001)", "what_changes": "its amount", "about": "These values are gathered from the members' own records, and the series may have further members that aren't given here. A pair of members is compared in the methods that have both. The methods disagree on it if two put it in opposite orders, each by more than any stated margin, and it's otherwise too close to tell if one is within that margin. Signs are counted likewise. A percentage is null where the mean size is within the margin. Agreement between methods doesn't show that they're right.", "quantities": [{"quantity": "the specific resistance at 300 K, in fΩ m²", "methods_and_checks": ["Landauer transmission at zero bias between perfect leads, by plane-wave DFT, with every method on one structure. The value is 1/G − (1/G₁ + 1/G₂)/2, where G₁ and G₂ are the ballistic conductances of the two leads alone. In a magnet each spin's resistance is found alone, and the two are combined in parallel. A join with foreign atoms is in the lowest form that was found with the conductors' faces free to rearrange, and not as a process would leave it. Leads of one conductor are aligned or twinned, so their clean join has no ordinary grain boundary and little or no resistance, whereas two conductors' has its own. Its values can differ twofold between nearly tied forms, or between repeats. This method missed its lab check. On sharp joins of 27 pairs of elemental metals, the main method differed from the resistances measured in cold, mostly sputtered multilayers by a factor of 1.8 on average, with 16 too high, and several off by over threefold. A magnet counted by a quarter of the sum of its two spins' resistances. Without the 4 pairs that mix most in those samples the mean factor was 1.6. Where two pairs' measurements differ by over 75%, it ordered them rightly 83% of the time. Through a layer of h-BN it was many orders of magnitude under the one measurement, whose transferred sheet may not have been in clean contact. We found no usable measurement for a conducting liner, a residue or a compound's join."], "members": [{"member": "about 3 F atoms per nm²"}, {"member": "about 7.5 F atoms per nm²"}, {"member": "about 12 F atoms per nm²"}]}, {"quantity": "the least work of separation that was found, with the foreign atoms free to take either face, in J/m²", "methods_and_checks": ["Plane-wave DFT, at 0 K, with the other methods as single points. A join with foreign atoms is in the lowest form that was found with the conductors' faces free to rearrange, and not as a process would leave it. Leads of one conductor are aligned or twinned, so their clean join has no ordinary grain boundary and little or no resistance, whereas two conductors' has its own. Its values can differ twofold between nearly tied forms, or between repeats. The work of separation is the least that was found for a cut at the join, with the foreign atoms free to take any place on either face, so a fast crack may need more. The leads' atoms only relax after each such move, though that can rebuild a face. None comes from or goes to the bulk on parting, so the faces keep any vacancies of the join. Works of adhesion missed our lab check, on 12 similar pairs, nearly all with Cu. Clean cells at 0 K differed from the measurements, most of which were made hot, by 99% of their size on average (10 too high)."], "members": [{"member": "about 3 F atoms per nm²"}, {"member": "about 7.5 F atoms per nm²"}, {"member": "about 12 F atoms per nm²"}]}]}